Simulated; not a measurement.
{"formula": "La5AlSi2O13", "space_group": "Pm", "property": "orbital make-up of the electronic states", "method": {"name": "r²SCAN, with Löwdin's projections of the states", "program": "our DFT code", "known_error": "In our tests on 61 crystals, our DFT code and VASP agreed within 0.05 eV on a centre and 1 point on a share nine times in ten, but another choice of orbitals often changes a share by 10 to 60% of itself, and typically moves a centre by 0.1 eV, or by 0.3 for an early metal's d and 0.7 for a metal's p."}, "notes": ["Our DFT code projects the states on free atoms' orbitals, made orthogonal by Löwdin's method, and our own script averages over energy, so counts and shares are approximate.", "A shell's centre is the mean energy of the middle 80% of its filled states, over all its element's atoms, and its marks are the means around their 10% and 90% points. Its count includes its share of the bonds, so a formally empty shell has one too.", "What a shell has below the lowest energy that is counted, as in the 2s bands of N, O and F, is left out, so its count can be short.", "Energies are from the valence-band top, and states are counted down to −12 eV. A shell may have gaps between its marks, so its centre is a mean and needn't be a level. Weight in a distant band can pull a mark far out, and the centre too.", "The shares of the highest filled and the lowest empty state are means over any states that are degenerate with them. Those within 0.3 eV can differ, since a flatter band nearby can outweigh that state.", "The rest of the states lies in shells that aren't named, such as most elements' outer s, or in no orbital, as between the atoms. Most metals' empty p shells aren't projected on, so their neighbours' counts and shares take in part of that weight.", "The d shell of La is wide enough to take in part of the neighbours' states, so its weight in the filled states can be too high.", "The f shell of La is empty in the free atom, so its count is mixed in from other states, and its weight in the filled states depends much on the projection.", "r²SCAN puts the empty f levels of La too low, so their share of the lowest empty states can be too high.", "The remaining notes are on the crystal's structure and ground state.", "The gap in r²SCAN is typically 20 to 30% too narrow, by our tests."], "values": {"filled_shells": {"La 5d": {"electrons_per_atom": 1.1, "centre_eV": -2.48, "lower_mark_eV": -4.5, "upper_mark_eV": -0.9}, "La 4f": {"electrons_per_atom": 0.2, "centre_eV": -1.57, "lower_mark_eV": -3.7, "upper_mark_eV": -0.5}, "Al 3p": {"electrons_per_atom": 0.6, "centre_eV": -2.62, "lower_mark_eV": -3.5, "upper_mark_eV": -1.5}, "Si 3p": {"electrons_per_atom": 0.8, "centre_eV": -4.11, "lower_mark_eV": -4.6, "upper_mark_eV": -2.8}, "O 2p": {"electrons_per_atom": 4.9, "centre_eV": -2.1, "lower_mark_eV": -4.4, "upper_mark_eV": -0.7}}, "shares_within_0.3_eV_of_the_valence_band_top_percent": {"O 2p": 92, "La 5d": 2, "La 4f": 1, "the rest": 4}, "shares_within_0.3_eV_of_the_conduction_band_bottom_percent": {"La 4f": 79, "La 5d": 15, "O 2p": 2, "Si 3p": 1, "the rest": 3}, "shares_of_the_highest_filled_state_percent": {"O 2p": 94, "La 5d": 2, "La 4f": 1, "the rest": 4}, "shares_of_the_lowest_empty_state_percent": {"La 4f": 64, "La 5d": 10, "O 2p": 2, "Al 3p": 1, "the rest": 23}}, "structure": {"cell": {"a": 9.731, "b": 7.252, "c": 9.736, "beta": 119.79}, "sites": [["La", "1a", 0, 0, 0], ["La", "1a", 0.221, 0, 0.7402], ["La", "1a", 0.4698, 0, 0.2211], ["La", "1b", 0.2381, 0.5, 0.2255], ["La", "1b", 0.4672, 0.5, 0.9768], ["La", "1b", 0.9857, 0.5, 0.7528], ["La", "2c", 0.5605, 0.2499, 0.6454], ["La", "2c", 0.8962, 0.2502, 0.3092], ["Al", "1a", 0.2613, 0, 0.3895], ["Al", "1b", 0.8563, 0.5, 0.0104], ["Si", "1a", 0.6001, 0, 0.9514], ["Si", "1a", 0.8317, 0, 0.6138], ["Si", "1b", 0.1978, 0.5, 0.5828], ["Si", "1b", 0.6351, 0.5, 0.3553], ["O", "1a", 0.0567, 0, 0.3068], ["O", "1a", 0.2328, 0, 0.9842], ["O", "1a", 0.3666, 0, 0.5965], ["O", "1a", 0.6383, 0, 0.5182], ["O", "1a", 0.6994, 0, 0.8567], ["O", "1a", 0.7144, 0, 0.1423], ["O", "1a", 0.9029, 0, 0.4945], ["O", "1b", 0.1027, 0.5, 0.3897], ["O", "1b", 0.2311, 0.5, 0.9809], ["O", "1b", 0.3886, 0.5, 0.6558], ["O", "1b", 0.5594, 0.5, 0.4706], ["O", "1b", 0.7348, 0.5, 0.8056], ["O", "1b", 0.7562, 0.5, 0.1178], ["O", "1b", 0.8286, 0.5, 0.4548], ["O", "2c", 0.14, 0.3188, 0.6399], ["O", "2c", 0.3338, 0.1918, 0.3348], ["O", "2c", 0.4861, 0.1822, 0.8952], ["O", "2c", 0.5788, 0.3183, 0.2406], ["O", "2c", 0.8886, 0.1808, 0.7287], ["O", "2c", 0.9826, 0.3081, 0.0815]], "relaxed_in": "r²SCAN", "starting_structure": "a calculated one from the Materials Project"}, "ground_state": {"method": "r²SCAN", "program": "our DFT code", "energy_above_hull_meV_per_atom": 5, "magnetic_order": "none"}, "run_times": {"this_property": ["Our DFT code, r²SCAN single point with density of states (42 atoms, 36 k-points, 392-point k-mesh for the density of states): 5.5 min on 16 vCPUs (AMD EPYC)."]}}